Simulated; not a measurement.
{"step": "CH3C(CH2)(O)C(CH2)CH2* → CH3C(CH2)(O)C(CH)CH2* + H*", "face": "Ru(10-11)", "about": "Part of a network of reactions for the thermal atomic layer deposition of Ru on itself. The slab was cut from the crystal at rev-vdW-DF2's lattice (a = 2.711, c = 4.276 Å), and is 6.5 Å thick, with its lowest 50% of atoms held. In rev-vdW-DF2 its surface energy is 10% above that of the lowest face that was tried, (0001). In rev-vdW-DF2's tests of this slab with Cl, CO and an adatom, a finer k-mesh than the energies' moved an energy of adsorption by up to 0.02 eV (1.0%), a wider cell (where the site was the same) by 0.008 eV (0.4%), and more held layers by 0.09 eV (4.8%), where the percentages are of those energies' mean size.", "method": "Plane-wave PAW DFT in our DFT code. rev-vdW-DF2 made the structures and vibrations, from starts that learned potentials proposed, and r²SCAN+rVV10, optB88-vdW and RPBE are single points on those structures. optB88-vdW is close kin to rev-vdW-DF2, so their agreement shows little, and RPBE has no dispersion, so it binds large fragments too weakly. A star marks what is adsorbed. Each fragment is alone in its cell on a clean face, where a film that grows is crowded and rough. Energies are electronic, with no zero-point energy unless they say so. The slab is Ru56, with its lowest 28 atoms held, in a cell of 0.93 nm² by 25 Å, with a dipole correction. Its k-mesh is 2×2 shifted for structures and 3×3 for energies, which are extrapolated from a Gaussian smearing of 0.2 eV. Each energy had a search for lower electronic states. rev-vdW-DF2's also tested for a magnet, and the other methods have spin only where it found one. Wavenumbers are with the slab held still, so by the reduced mass the stretch of a bond to one of its atoms is too low, by up to about half where that atom is much the lighter. Reactants and products are each at their lowest found, and apart, from runs that aren't among those timed here. Atoms count as bonded within 1.22 times the sum of their covalent radii plus 0.1 Å, and hollows of different stacking aren't told apart.", "search": "The learned potential PET-MAD began 18 scans and 40 guesses with the bonds half made, and refined the lowest, which it also tried at 24 other places. Another learned potential climbed from 32 copies of the lowest tops. DFT tried 4 of the lowest paths, and a lower one may exist. Moves between sites and conformers are taken to be faster than the step. One calculator jumped between all these structures, which is the likely cause of any warning on its trajectory's energy.", "known_errors": ["Against 15 barriers of small molecules on Ru, Rh, Ir and NiAl, derived from measurements (three are those of functionals that match molecular beams, one of them RPBE), the mean absolute error was 0.41 eV (46% of the mean size) in rev-vdW-DF2, 0.50 (55%) in r²SCAN+rVV10, 0.35 (39%) in optB88-vdW and 0.16 (18%) in RPBE. On average rev-vdW-DF2 put the 7 from the gas 0.56 eV (77%) too low, the 5 splittings on the surface 0.29 eV (31%) too low and the 3 recombinations 0.28 eV (22%) too high. In rev-vdW-DF2, 29 differences between them of over 0.2 eV (0.87 on average) were 58% off, and 86% had the right sign. So rev-vdW-DF2 missed our pass mark (0.2 eV and 25%, with differences under 50% off and 85% right in sign). RPBE met it. Trends between faces are barely tested. No measured case had a halogen, a precursor or a large ligand, or was on Mo or a silicide.", "A random 162 steps were searched again on PET-MAD alone, about three times as hard and from another seed. In rev-vdW-DF2 its top was over 0.1 eV lower (about 14% of a typical barrier) in 24, and that much higher in 11. Only 10 of the lower ones were converged saddles that lead to the products, and those were at most 0.5 eV lower.", "As a test of the program alone, VASP made r²SCAN+rVV10 single points on the same structures for 1099 steps of smaller fragments without spin. Its barriers differed from our DFT code's by a mean 0.004 eV (0.6% of their mean size), and by at most 0.03."], "outcome": "The top is a saddle that was converged on DFT's forces, with a negative curvature along its mode. DFT relaxations from its two sides gave the structures before and after it. Those could stop at 0.05 eV/Å, so either may be a shelf and no true minimum.", "top_above_the_reactants_eV": {"rev-vdW-DF2": 0.49, "r²SCAN+rVV10": 0.54, "optB88-vdW": 0.53, "RPBE": 0.54, "range": "0.05 eV, 10% of their mean size (0.05 eV without RPBE)"}, "reaction_energy_eV": {"rev-vdW-DF2": -0.28, "r²SCAN+rVV10": -0.35, "optB88-vdW": -0.2, "RPBE": -0.24, "range": "0.15 eV, 56% of their mean size (0.15 eV without RPBE)", "signs": "agree"}, "rates": {"about": "By transition-state theory, at kT/h over the highest in free energy of the top and the two sides, with no tunnelling, diffusion or count of equivalent paths. Where two fragments meet, a constant is per site, and is to be multiplied by both coverages. The adsorbate's atoms vibrate harmonically on a rigid slab, with imaginary modes and those under 50 cm⁻¹ raised to that, which understates the entropy of what is loosely bound.", "°C": [200, 300, 400], "forward": {"rev-vdW-DF2_zero_point_change_to_the_top_eV": -0.12, "rev-vdW-DF2_prefactor_over_the_top_at_300_°C_per_s": "7.3e+12", "log10_rate_constant_per_s": {"rev-vdW-DF2": [8.8, 9.6, 10.1], "r²SCAN+rVV10": [8.3, 9.2, 9.8], "optB88-vdW": [8.4, 9.2, 9.8], "RPBE": [8.3, 9.1, 9.7], "range": [0.5, 0.5, 0.4], "range_without_RPBE": [0.5, 0.4, 0.3]}}, "backward": {"rev-vdW-DF2_zero_point_change_to_the_top_eV": 0.02, "rev-vdW-DF2_prefactor_over_the_top_at_300_°C_per_s": "1.1e+13", "log10_rate_constant_per_s": {"rev-vdW-DF2": [4.5, 6.1, 7.1], "r²SCAN+rVV10": [3.4, 5.1, 6.3], "optB88-vdW": [5.0, 6.5, 7.5], "RPBE": [4.4, 6.0, 7.1], "range": [1.6, 1.4, 1.2], "range_without_RPBE": [1.6, 1.4, 1.2]}}}, "in_rev-vdW-DF2": {"apart": {"CH3C(CH2)(O)C(CH2)CH2*": "C to 2 Ru (×2); C to 1 Ru (×2); H to 1 Ru; O to 2 Ru", "CH3C(CH2)(O)C(CH)CH2*": "C to 3 Ru; C to 1 Ru (×3); O to 2 Ru", "H*": "H to 3 Ru"}, "along_the_path": {"before": {"eV_against_the_top_on_the_structures_mesh": -0.44, "parting_C1–H3_Å": 1.13, "bonded": "C to 2 Ru; C to 1 Ru (×3); O to 2 Ru"}, "top": {"eV_against_the_top_on_the_structures_mesh": 0.0, "parting_C1–H3_Å": 1.65, "bonded": "C to 2 Ru; H to 1 Ru; C to 1 Ru (×3); O to 2 Ru"}, "after": {"eV_against_the_top_on_the_structures_mesh": -0.52, "parting_C1–H3_Å": 2.67, "bonded": "C to 2 Ru; H to 2 Ru; C to 1 Ru (×3); O to 2 Ru"}}, "at_the_top": {"bonds_to_the_slab_Å": {"C1–Ru(s)": [2.06, 2.16], "H3–Ru(s)": [1.67], "C4–Ru(s)": [2.15], "C5–Ru(s)": [2.21], "C9–Ru(s)": [2.15], "O16–Ru(s)": [2.07, 2.08]}, "own_bonds_Å": {"C1–C4": 1.5, "C4–C5": 1.42, "C4–C8": 1.54, "C8–C9": 1.53, "C8–C12": 1.53, "C8–O16": 1.47}, "bader_charge_e": -1.13, "bader_charges_e": {"C1": -0.28, "C4": -0.11, "C5": -0.15, "C8": 0.45, "C9": -0.19, "C12": 0.03, "O16": -0.94}, "work_function_eV": {"clean": 5.2, "with_it": 4.36}, "d_band_centre_of_the_bonded_atoms_when_clean_eV": -1.38, "largest_move_of_a_slab_atom_Å": 0.17, "wavenumbers_cm-1": "874i 116 144 184 203 230 287 304 328 343 395 421 491 514 542 545 580 611 630 715 737 804 845 883 886 910 974 1017 1077 1078 1115 1133 1209 1291 1342 1358 1426 1429 1434 1794 2825 2939 2948 2954 3009 3013 3021 3086", "structure_Å": "C1 0.00 0.00 1.62; H2 -0.41 -0.63 2.43; H3 -1.44 0.80 1.45; C4 1.06 1.00 1.97; C5 0.74 2.36 2.19; H6 1.51 3.03 2.61; H7 -0.28 2.64 2.44; C8 2.45 0.41 2.28; C9 3.60 1.33 1.87; H10 3.53 2.31 2.38; H11 4.54 0.86 2.22; C12 2.54 -0.02 3.75; H13 2.46 0.86 4.41; H14 3.49 -0.52 3.93; H15 1.72 -0.71 4.00; O16 2.54 -0.83 1.50; Ru(s) -1.15 0.43 -0.15; Ru(s) 1.00 -1.01 0.13; Ru(s) 1.04 1.95 0.04; Ru(s) 3.66 1.76 -0.23; Ru(s) 3.65 -0.94 -0.26"}}, "run_times": ["a search for a fragment's poses with the learned potential PET-MAD (72 atoms): 366 s on 16 vCPUs (AMD EPYC).", "a search for a step's saddles with the learned potential PET-MAD (72 atoms): 730 s on 16 vCPUs (Intel Xeon).", "rev-vdW-DF2 search for a saddle and its ends in our DFT code, with the learned potential PET-MAD choosing the steps, 2 runs (72 atoms): 568 to 749 s each on 16 vCPUs (AMD EPYC, Intel Xeon).", "rev-vdW-DF2 relaxation of a slab in our DFT code (56 atoms): 27 s on 16 vCPUs (AMD EPYC).", "rev-vdW-DF2 single point on a slab in our DFT code, with a search for lower electronic states, 3 runs (56 to 72 atoms): 19 to 620 s each on 16 vCPUs (AMD EPYC, Intel Xeon).", "r²SCAN+rVV10 single point on a slab in our DFT code, with a search for lower electronic states, 2 runs (56 to 72 atoms): 107 to 218 s each on 16 vCPUs (AMD EPYC, Intel Xeon).", "optB88-vdW single point on a slab in our DFT code, with a search for lower electronic states, 2 runs (56 to 72 atoms): 68 to 150 s each on 16 vCPUs (Intel Xeon).", "RPBE single point on a slab in our DFT code, with a search for lower electronic states, 2 runs (56 to 72 atoms): 29 to 37 s each on 16 vCPUs (AMD EPYC, Intel Xeon).", "searches for saddles and their ends with a learned potential, and not DFT (72 atoms): 15 s on one shared H100.", "rev-vdW-DF2 force constants of an adsorbate by finite differences in our DFT code, 3 runs (72 atoms): 321 to 1,283 s each on 16 vCPUs (AMD EPYC, Intel Xeon)."]}